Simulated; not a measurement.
{"formula": "Mg2SiO4", "space_group": "P-3m1", "property": "point defect", "of": {"defect": "O vacancy", "site": ["O", "6i", 0.1884, 0.8116, 0.2232]}, "method": {"name": "HSE06 supercell at one k-point, with the atoms held where r²SCAN left them after a search in PBEsol, and corrected for its size", "program": "VASP 6.6.1, with our DFT code for the band gap and the permittivities, and pydefect 0.10.1 for the correction", "known_error": "Seven anion vacancies' levels were 0.5 eV from measured ones on average."}, "notes": ["The remaining notes are on the crystal's structure and ground state.", "A real form can lie above another if it is made at high pressure or temperature. DFT can also misrank two forms, as r²SCAN puts rutile above anatase, and hcp Co above bcc.", "The gap in r²SCAN is typically 20 to 30% too narrow, by our tests."], "caution": "Some of these results are doubtful; see the notes after them.", "structure": {"cell": {"a": 5.939, "c": 4.777}, "sites": [["Mg", "1a", 0, 0, 0], ["Mg", "3f", 0.5, 0, 0.5], ["Si", "2d", "1/3", "2/3", 0.073], ["O", "2d", "1/3", "2/3", 0.735], ["O", "6i", 0.1884, 0.8116, 0.2232]], "relaxed_in": "r²SCAN", "starting_structure": "a calculated one from the Materials Project"}, "values": {"host_band_gap_eV": 6.67, "stable_charges": [2, 0], "further_charges_may_be_stable": true, "transition_levels": [{"charges": "+2/0", "above_valence_band_eV": 3.51, "below_conduction_band_eV": 3.16}]}, "ground_state": {"method": "r²SCAN", "program": "our DFT code", "energy_above_hull_meV_per_atom": 66, "magnetic_order": "none"}, "notes_on_the_results": {"notes": ["Charges from +2 to 0 were calculated, in a supercell of 84 atoms whose images lie 9.6 Å apart. There, at one mean-value k-point, away from Γ, VASP relaxed about 14 defect structures with PBEsol, and then, with r²SCAN, the best at each charge that the defect held. A relaxation stops, often at its first step in the second functional, once it is predicted to gain under 4 meV more in the first or 8 meV in the second, and that gain is counted. One that runs out of steps may have up to 50 meV left. The size correction (after Kumagai and Oba) uses a static permittivity of 6.7 to 7.9 by axis. Of two sites it is on the one that is lowest at a charge of +2, by 2.67 eV in PBEsol. Its other charges were started only there, and on another site its levels may differ.", "VASP then ran HSE06 on three of the defect's structures and on the perfect cell, with the atoms held. Those are the states that were stable in r²SCAN or might become so, and the hybrid hasn't tested any other charge. The valence-band top is the perfect cell's highest level, moved by r²SCAN's step from its k-point to the true top, and the gap of 6.7 eV is HSE06's by our DFT code.", "As the Fermi level rises through the gap, the defect's charge goes from +2 to 0. (+2/0) lies 3.51 eV above the valence-band top and 3.16 eV below the conduction-band bottom. It takes more than one electron at once (negative U), and there the charge +1 lies 0.18 eV higher. No negative state was found to be stable in the gap.", "At a charge of +2, one O atom nearby moves 3.4 Å, into the empty site (so that the vacancy is then on that atom's site), and then has 1 Si at 1.66 Å and 3 Mg at 2.08 to 2.16 Å. At a charge of 0, its nearest Si (at first 1.65 Å away) moves about 0.15 Å inwards.", "Where this defect's charge is +2, an atom has left its site, or a carrier lies some way off, so the defect has no clear centre. The size correction's point charge is then put at whichever of several places, among the defect's parts, makes the correction largest. One point charge describes so extended a defect only roughly, so that energy and its levels are less sure.", "No run was made at a negative charge, since the search stops where PBEsol shows no level of the defect's own for more electrons, so such a state isn't ruled out.", "At a charge of +2 the vacancy has moved from the site that is named to a neighbouring one, which may be of another kind. Only the nearest neighbours are listed, so longer bonds may be left out.", "HSE06 often makes so wide a gap too narrow, by a few tenths of an eV or, in the widest, by over 2 eV, so levels may lie further from one edge or both than is given, and one just inside the true gap may be missed.", "At +2 the search also started with the cation that has lost its O bonded to another anion nearby. The sites were compared without such starts, which only the reported one had. Where that left a charge with several likely forms, r²SCAN relaxed each, and chose among them. A lower form that none of the starts leads to isn't ruled out.", "The remaining notes are on the crystal's structure and ground state.", "The crystal lies 66 meV per atom above another structure of this formula, a measured one (COD 9014297) in space group Pnma."]}, "run_times": {"this_property": ["Our DFT code, r²SCAN single point (14 atoms, 80 k-points): 6 s on 4 vCPUs (AMD EPYC).", "Our DFT code, HSE06 single point (14 atoms, 48 k-points): 13 s on 16 vCPUs (AMD EPYC).", "Our DFT code, r²SCAN single point with band energies (14 atoms, 150 k-points, bands at 4 k-points): 9 s on 4 vCPUs (AMD EPYC).", "Our DFT code, r²SCAN DFPT Γ-point phonons, permittivity and Born charges with their ground state (14 atoms, 80 k-points, further k-points of its own for the field's response): 19 s on 16 vCPUs (AMD EPYC).", "pydefect, finite-size charge corrections, 16 runs: 2 to 4 s each on 4 vCPUs, summing to 44 s.", "Its runs, timed or not, include those on the perfect crystal, and the semilocal search for the defect's structures."]}}